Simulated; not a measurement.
{"material": "amorphous SiO₂/largely crystalline HfO₂ with an oxide layer of 50% In and 50% Mo", "family": "dipole layers between amorphous silica and largely crystalline hafnia", "design": {"dopant": "Mo", "codopant": "In", "share": 50}, "added_cations_1e14_per_cm2": {"In": 3.63, "Mo": 3.63}, "method": "Learned potentials made this structure. NEP89 quenched the two films, and PET-MAD relaxed them, and then, with every mass set to 25 u, melted the middle of the stack at 5000 K, held it at 3200 K for 4.5 ps, cooled it to 1400 K in 9 ps and then to 100 K, and relaxed it. r²SCAN at 500 eV (PAW, Γ point, dipole correction) then relaxed it for up to 12 steps, towards 0.12 eV/Å. Atoms tagged 0 stayed where the potentials put them, and those tagged 2 moved as one body. The undoped stacks' and crystalline oxides' values were calculated beforehand in the DFT code, with the same PAW files. A threshold shift is the vacuum step of a blank, which is the same stack with a layer of HfO₂, less this stack's.", "check_against_measurements": "This method missed its check: for six elements, differences between mean shifts were 0.32 V off, where 0.25 was allowed and predicting no change gives 0.44. That supports a large change's direction, and not its size. The other quantities are unchecked. No measured shift was compared for In. No measured shift was compared for Mo.", "limits": "There is no silicon channel, gate metal or fixed charge, and the layer was put at the interface by hand. The potentials have no explicit long-range electrostatics. PET-MAD's energies favour large dipoles more than r²SCAN's do, so it probably exaggerates differences between layers. The slab's free faces can set its gap. The melt's height is fixed by an assumed volume for each oxide, which the added thickness mostly repeats.", "note": "This is one small glass. Its step scatters from glass to glass by 0.6 to 1.2 V, depending on the layer, so only the mean of many is a prediction. A state's shares are as the DFT code divides it among the atoms, and another division would give other shares.", "zero_of_the_shifts": "The blank only adds HfO₂ to HfO₂, which should shift nothing, yet its vacuum step lies 0.26 ± 0.05 V from that of the stack with no layer, for an unknown cause. So the zero of these shifts is unsure by about that much, and those from the blank were mostly more negative than the measured ones. This layer's mean shift is negative from the blank and positive from the stack with no layer, so the calculation doesn't show which way it moves a threshold.", "threshold_shift_of_all_cells_V": {"mean": -0.236, "standard_error": 0.079, "cells": 126, "mean_from_the_stack_with_no_layer": 0.022}, "r2SCAN": {"vacuum_step_hafnia_less_silica_eV": -0.167, "slab_gap_eV": 1.586, "highest_filled_state_shares": {"O": 0.95, "Si": 0.0, "Hf": 0.05, "In": 0.0, "Mo": 0.0}, "lowest_empty_state_shares": {"O": 0.43, "Si": 0.01, "Hf": 0.02, "In": 0.32, "Mo": 0.22}, "threshold_shift_V": -0.86, "largest_force_left_eV_per_angstrom": 0.33, "dopants": {"In": {"effective_coordination_number": 5.25, "oxygen_bond_angstrom": 2.145, "share_of_its_oxygens_on_Si": 0.06, "share_of_its_oxygens_on_Hf": 0.69}, "Mo": {"effective_coordination_number": 4.1, "oxygen_bond_angstrom": 1.781, "share_of_its_oxygens_on_Si": 0.0, "share_of_its_oxygens_on_Hf": 0.62}}, "Si_O_Si_bridges": 46, "oxygens_on_one_Si": 4, "O_O_bonds": 0}, "structure_from_the_learned_potentials": {"cell_angstrom": [10.5, 10.5, 30.0], "elements": "O Si O Si O O O O O O Si O Si O O O O Si O Si O O O Si O O Si O O O O Si Si Si O O Si O Si O O O O O O O Si Si Si O Si O Si Si O Si O O O O Si O Si Si O O O O O O Si O O Hf O O O O O O O Hf O O Hf O O Hf Hf Hf Hf O O O O O Hf O O O O O Hf O Hf Hf Hf O Hf O Hf Hf O O O Hf O Hf Hf O O O O Hf O O O O O O Hf O O Hf O O Hf O O Hf Hf O O O O O In O In O Mo O O Mo O O In O O O Mo Mo O O O O In O O O", "tags": "10001100010110110101101110011001111100011100111000100111100001000000010011211212221112221112221121211221212112211211211221221222211222112112221111111111111111111111111111", "positions_angstrom": [[1.48, 3.704, 9.781], [8.499, 0.38, 6.49], [6.005, 5.307, 8.083], [9.253, 5.872, 7.025], [8.675, 3.426, 11.939], [6.824, 3.688, 10.107], [2.183, 1.842, 8.271], [8.112, 10.235, 7.934], [0.698, 2.908, 6.351], [6.102, 9.0, 9.306], [9.8, 2.844, 7.198], [9.451, 5.573, 10.827], [1.026, 2.182, 9.324], [5.594, 0.103, 7.464], [4.789, 9.921, 17.887], [9.008, 0.649, 11.532], [1.512, 9.627, 7.94], [6.352, 8.34, 10.753], [10.091, 1.973, 8.534], [9.141, 6.957, 10.02], [4.264, 3.903, 9.691], [7.318, 10.379, 5.478], [6.904, 0.928, 9.829], [2.889, 4.234, 10.475], [6.832, 9.602, 11.706], [7.854, 5.862, 6.193], [1.434, 7.113, 6.176], [0.591, 9.796, 12.35], [2.928, 8.386, 9.847], [1.994, 0.681, 5.911], [9.397, 4.352, 7.564], [0.624, 8.19, 12.121], [0.116, 0.722, 11.808], [1.527, 3.214, 12.954], [8.661, 5.443, 13.558], [5.358, 2.951, 14.754], [5.011, 2.874, 6.276], [5.503, 6.865, 5.975], [4.252, 7.87, 5.983], [7.641, 7.37, 10.558], [4.959, 7.629, 11.294], [0.96, 1.076, 10.472], [9.069, 6.907, 8.289], [4.816, 9.271, 5.267], [10.322, 7.931, 10.658], [2.978, 5.84, 10.671], [7.068, 3.386, 11.693], [2.5, 8.381, 8.332], [2.096, 2.129, 6.667], [8.59, 2.023, 6.468], [3.333, 7.378, 11.044], [5.71, 4.23, 5.694], [5.738, 3.947, 8.959], [9.476, 4.805, 12.278], [6.301, 4.396, 12.644], [7.412, 0.575, 11.334], [0.512, 4.474, 12.737], [1.685, 7.072, 7.796], [0.053, 6.23, 6.058], [9.991, 10.393, 6.184], [1.025, 9.971, 6.41], [6.673, 1.81, 12.145], [6.66, 10.376, 8.646], [6.28, 5.552, 6.482], [3.852, 8.416, 7.45], [5.303, 1.534, 5.394], [3.381, 3.003, 6.241], [5.571, 2.79, 7.82], [1.128, 8.597, 5.581], [2.797, 3.422, 11.901], [5.718, 0.02, 5.841], [2.946, 6.941, 5.49], [10.015, 1.244, 18.363], [9.272, 6.951, 14.945], [6.355, 9.177, 22.913], [2.458, 10.491, 18.707], [3.042, 8.195, 20.44], [6.352, 3.93, 22.914], [5.199, 9.843, 13.803], [8.105, 3.604, 24.725], [8.104, 8.855, 24.726], [4.602, 5.044, 23.208], [1.062, 10.372, 21.106], [0.732, 2.353, 20.568], [6.583, 6.12, 20.484], [9.853, 9.178, 22.91], [1.111, 1.162, 24.673], [8.103, 10.293, 23.2], [6.079, 2.107, 16.718], [9.84, 0.74, 20.442], [4.513, 3.982, 19.234], [9.856, 1.203, 22.718], [4.605, 1.162, 24.672], [2.851, 3.931, 22.915], [3.305, 2.452, 19.431], [6.901, 0.452, 15.703], [4.605, 10.292, 23.2], [9.768, 9.362, 19.293], [1.102, 3.602, 24.733], [3.059, 8.759, 16.214], [9.842, 4.379, 18.648], [6.354, 6.454, 22.723], [2.853, 7.708, 24.304], [8.226, 5.139, 21.1], [2.853, 2.455, 24.3], [2.625, 1.106, 20.571], [9.854, 2.457, 24.301], [2.229, 7.778, 12.161], [4.682, 8.86, 19.644], [1.099, 8.855, 24.727], [1.104, 5.042, 23.207], [9.921, 3.929, 20.558], [7.375, 3.561, 16.224], [2.856, 1.208, 22.712], [8.051, 0.003, 21.088], [2.634, 6.31, 20.542], [4.599, 3.602, 24.728], [4.144, 7.032, 16.488], [6.675, 4.72, 14.623], [9.857, 3.927, 22.914], [8.097, 1.165, 24.67], [7.551, 6.177, 15.748], [1.11, 6.414, 24.676], [1.102, 10.294, 23.199], [8.465, 6.923, 18.745], [2.858, 6.458, 22.72], [2.852, 9.182, 22.918], [9.853, 6.454, 22.723], [8.105, 6.414, 24.678], [8.519, 2.429, 20.494], [6.661, 1.52, 20.523], [6.352, 1.204, 22.714], [4.605, 8.851, 24.726], [6.354, 7.706, 24.305], [5.818, 8.261, 16.065], [5.562, 3.088, 20.665], [9.854, 7.71, 24.302], [0.873, 7.083, 18.731], [4.567, 5.517, 20.904], [6.352, 2.456, 24.298], [8.105, 5.044, 23.205], [4.604, 6.411, 24.682], [1.012, 5.195, 21.111], [6.315, 8.027, 20.255], [2.773, 5.068, 18.992], [7.925, 8.562, 14.278], [4.45, 1.455, 13.628], [4.428, 7.213, 18.352], [1.106, 5.153, 17.634], [10.057, 5.792, 16.363], [9.846, 7.948, 18.302], [4.076, 1.087, 16.07], [1.47, 3.129, 17.048], [0.361, 1.726, 16.871], [6.413, 5.056, 18.798], [9.708, 2.045, 15.677], [3.541, 3.998, 15.619], [4.582, 0.114, 20.863], [10.443, 7.456, 13.371], [4.685, 3.48, 17.279], [6.504, 9.396, 14.93], [3.22, 10.335, 17.072], [4.99, 5.628, 15.181], [0.6, 1.887, 12.814], [9.676, 8.411, 16.584], [2.611, 5.752, 16.278], [8.175, 5.074, 17.52], [6.506, 1.531, 18.527], [1.447, 0.384, 16.306], [2.324, 3.004, 14.336]]}, "structure_after_r2SCAN": {"cell_angstrom": [10.5, 10.5, 30.0], "elements": "O Si O Si O O O O O O Si O Si O O O O Si O Si O O O Si O O Si O O O O Si Si Si O O Si O Si O O O O O O O Si Si Si O Si O Si Si O Si O O O O Si O Si Si O O O O O O Si O O Hf O O O O O O O Hf O O Hf O O Hf Hf Hf Hf O O O O O Hf O O O O O Hf O Hf Hf Hf O Hf O Hf Hf O O O Hf O Hf Hf O O O O Hf O O O O O O Hf O O Hf O O Hf O O Hf Hf O O O O O In O In O Mo O O Mo O O In O O O Mo Mo O O O O In O O O", "tags": "10001100010110110101101110011001111100011100111000100111100001000000010011211212221112221112221121211221212112211211211221221222211222112112221111111111111111111111111111", "positions_angstrom": [[1.472, 3.768, 9.709], [8.499, 0.38, 6.49], [6.005, 5.307, 8.083], [9.253, 5.872, 7.025], [8.662, 3.536, 11.975], [6.844, 3.711, 10.085], [2.183, 1.842, 8.271], [8.112, 10.235, 7.934], [0.698, 2.908, 6.351], [6.091, 9.01, 9.307], [9.8, 2.844, 7.198], [9.46, 5.65, 10.841], [1.024, 2.222, 9.304], [5.594, 0.103, 7.464], [4.644, 10.272, 17.683], [8.992, 0.672, 11.485], [1.512, 9.627, 7.94], [6.337, 8.375, 10.761], [10.091, 1.973, 8.534], [9.14, 7.013, 10.01], [4.261, 3.918, 9.688], [7.318, 10.379, 5.478], [6.874, 0.959, 9.799], [2.877, 4.26, 10.435], [6.791, 9.67, 11.696], [7.854, 5.862, 6.193], [1.434, 7.113, 6.176], [0.626, 9.869, 12.311], [2.92, 8.377, 9.85], [1.994, 0.681, 5.911], [9.397, 4.352, 7.564], [0.584, 8.259, 12.096], [0.085, 0.772, 11.783], [1.425, 3.285, 12.888], [8.552, 5.611, 13.53], [5.196, 3.246, 14.689], [5.011, 2.874, 6.276], [5.503, 6.865, 5.975], [4.252, 7.87, 5.983], [7.643, 7.427, 10.571], [4.941, 7.678, 11.332], [0.973, 1.165, 10.491], [9.069, 6.907, 8.289], [4.816, 9.271, 5.267], [10.322, 8.008, 10.612], [2.982, 5.849, 10.715], [7.067, 3.459, 11.688], [2.5, 8.381, 8.332], [2.096, 2.129, 6.667], [8.59, 2.023, 6.468], [3.311, 7.399, 11.071], [5.71, 4.23, 5.694], [5.738, 3.947, 8.959], [9.411, 4.939, 12.319], [6.237, 4.493, 12.556], [7.387, 0.649, 11.303], [0.459, 4.572, 12.772], [1.685, 7.072, 7.796], [0.053, 6.23, 6.058], [9.991, 10.393, 6.184], [1.025, 9.971, 6.41], [6.714, 1.892, 12.111], [6.66, 10.376, 8.646], [6.28, 5.552, 6.482], [3.852, 8.416, 7.45], [5.303, 1.534, 5.394], [3.381, 3.003, 6.241], [5.571, 2.79, 7.82], [1.128, 8.597, 5.581], [2.715, 3.39, 11.833], [5.718, 0.02, 5.841], [2.946, 6.941, 5.49], [10.0, 1.654, 18.273], [9.024, 7.249, 14.883], [6.186, 9.439, 22.812], [2.287, 10.709, 18.611], [2.916, 8.406, 20.184], [6.184, 4.193, 22.813], [4.948, 10.588, 13.338], [7.937, 3.866, 24.624], [7.936, 9.118, 24.625], [4.434, 5.307, 23.106], [0.913, 10.664, 20.972], [0.542, 2.662, 20.54], [6.404, 6.42, 20.418], [9.685, 9.441, 22.808], [0.943, 1.424, 24.571], [7.935, 10.556, 23.098], [5.892, 2.37, 16.649], [9.675, 1.048, 20.379], [4.3, 4.214, 19.182], [9.688, 1.466, 22.617], [4.437, 1.424, 24.571], [2.682, 4.194, 22.814], [2.968, 2.748, 19.214], [6.647, 0.672, 15.524], [4.437, 10.554, 23.099], [9.49, 9.759, 19.091], [0.933, 3.864, 24.632], [2.696, 9.044, 16.201], [9.664, 4.664, 18.539], [6.186, 6.717, 22.622], [2.685, 7.97, 24.203], [8.047, 5.427, 20.99], [2.685, 2.718, 24.198], [2.461, 1.418, 20.487], [9.686, 2.72, 24.199], [2.184, 7.796, 12.172], [4.537, 9.154, 19.453], [0.931, 9.118, 24.626], [0.935, 5.305, 23.106], [9.742, 4.238, 20.472], [7.169, 3.866, 16.158], [2.688, 1.471, 22.611], [7.878, 0.287, 20.98], [2.494, 6.565, 20.505], [4.431, 3.864, 24.627], [3.918, 7.358, 16.244], [6.461, 4.972, 14.541], [9.688, 4.19, 22.812], [7.928, 1.428, 24.569], [7.27, 6.522, 15.596], [0.942, 6.677, 24.575], [0.934, 10.557, 23.098], [8.186, 7.262, 18.614], [2.69, 6.72, 22.619], [2.684, 9.445, 22.816], [9.685, 6.716, 22.622], [7.937, 6.676, 24.577], [8.327, 2.728, 20.394], [6.499, 1.804, 20.461], [6.184, 1.467, 22.613], [4.437, 9.114, 24.625], [6.186, 7.968, 24.203], [5.285, 8.68, 15.335], [5.183, 3.217, 20.636], [9.686, 7.973, 24.201], [0.57, 7.493, 18.546], [4.405, 5.756, 20.812], [6.183, 2.719, 24.196], [7.937, 5.306, 23.104], [4.436, 6.674, 24.581], [0.837, 5.481, 20.986], [6.104, 8.322, 20.171], [2.642, 5.453, 18.856], [7.682, 8.942, 14.091], [4.051, 1.847, 13.829], [4.474, 7.595, 18.014], [0.88, 5.559, 17.582], [9.778, 6.115, 16.293], [9.542, 8.32, 18.132], [3.907, 1.374, 15.929], [1.34, 3.609, 16.78], [0.23, 2.153, 16.746], [6.216, 5.264, 18.776], [9.515, 2.382, 15.591], [3.25, 4.307, 15.698], [4.388, 0.369, 20.7], [10.305, 7.597, 13.318], [4.513, 3.72, 17.212], [6.219, 9.844, 14.467], [3.008, 10.607, 16.994], [4.718, 5.839, 15.045], [0.521, 1.947, 12.814], [9.375, 8.752, 16.395], [2.342, 6.125, 16.153], [7.937, 5.38, 17.469], [6.35, 1.829, 18.442], [1.325, 0.84, 16.165], [2.34, 3.08, 14.225]]}, "run_times": ["melt and quench of 2 cells with the learned potential PET-MAD, 64 runs (170 atoms): 1,964 to 9,350 s each on 4 vCPUs (AMD EPYC, Intel Xeon).", "r²SCAN relaxation, 128 runs (170 atoms): 116 to 1,309 s each on 16 vCPUs (AMD EPYC, Intel Xeon).", "HSE06 single point, 4 runs (170 atoms): 805 to 995 s each on 16 vCPUs (Intel Xeon)."]}